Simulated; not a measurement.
{"formula": "Pd6Zn5As", "space_group": "Immm", "property": "plasma frequency and Fermi velocity", "method": {"name": "r²SCAN", "program": "The DFT code and BoltzTraP2 26.3.1", "known_error": "In our tests on 28 metals, its plasma frequencies missed the measured ones by 13% in the median and were mostly too high, most of all in the magnets Fe and FeSn, at 1.7 and 2.6 times the measured."}, "notes": ["BoltzTraP2 interpolated the bands from 1331 irreducible k-points. The sums over the Fermi surface are at 300 K, without spin–orbit coupling. The plasma frequency is Drude's, unscreened. All electrons are taken to have one mean free path λ, which isn't calculated. Correlations that make electrons heavier are left out."], "values": {"plasma_frequency_eV": 4.6, "rms_fermi_velocity_1e5_m_per_s": 5.97, "resistivity_times_mean_free_path_1e-16_ohm_m2": 14.6, "lowest_plasma_frequency_eV": 3.32, "highest_plasma_frequency_eV": 5.28, "resistivity_times_mean_free_path_along_best_axis_1e-16_ohm_m2": 11.3, "resistivity_times_mean_free_path_along_worst_axis_1e-16_ohm_m2": 24.8}, "structure": {"cell": {"a": 4.29, "b": 6.196, "c": 12.887}, "sites": [["Pd", "4g", 0, 0.2522, 0], ["Pd", "8l", 0, 0.2476, 0.3343], ["Zn", "2b", 0, 0.5, 0.5], ["Zn", "4i", 0, 0, 0.1658], ["Zn", "4j", 0.5, 0, 0.3253], ["As", "2c", 0.5, 0.5, 0]], "relaxed_in": "r²SCAN", "starting_structure": "a calculated one from the Alexandria database"}, "ground_state": {"method": "r²SCAN", "program": "dft", "energy_above_hull_meV_per_atom": 67, "magnetic_order": "none"}, "notes_on_the_results": {"notes": ["The plasma frequency is 5.28 eV along b, 4.96 along a and 3.32 along c, with a root mean square of 4.60. On their own k-mesh, these sums have 0.32 states per eV and atom at the Fermi level.", "The resistivity times λ is 11.3 × 10⁻¹⁶ Ω m² along b, 13.1 along a and 24.8 along c, with a harmonic mean of 14.6."]}, "run_times": {"this_property": ["r²SCAN single point with band energies, 8 runs (12 atoms, 243 k-points): from 8 s (bands at 77 k-points) to 34 s (bands at 320 k-points) on 16 vCPUs, summing to 2.7 min.", "BoltzTraP2, band interpolation and Boltzmann transport, 4 runs (12 atoms, 6 bands): from 7 s (77 irreducible k-points) to 20 s (1,331 irreducible k-points) on 4 vCPUs (AMD EPYC), summing to 44 s.", "Together these used 46 vCPU-minutes."]}}